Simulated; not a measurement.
{"formula": "Co5Ir4", "space_group": "I4/mmm", "property": "plasma frequency and Fermi velocity", "method": {"name": "r²SCAN", "program": "The DFT code and BoltzTraP2 26.3.1", "known_error": "In our tests on 28 metals, its plasma frequencies missed the measured ones by 13% in the median and were mostly too high, most of all in the magnets Fe and FeSn, at 1.7 and 2.6 times the measured."}, "notes": ["BoltzTraP2 interpolated the bands from 1170 irreducible k-points. The sums over the Fermi surface are at 300 K, without spin–orbit coupling. The plasma frequency is Drude's, unscreened. All electrons are taken to have one mean free path λ, which isn't calculated. Correlations that make electrons heavier are left out.", "These are the figures of the magnetic order that is given, and can change much with that order.", "The remaining notes are on the crystal's structure and ground state.", "r²SCAN puts the magnetic metals Cr, Fe and Co too low in energy beside many of their compounds, so one that has been made can seem unstable, most of all where that element is among its competing phases.", "r²SCAN can give a metal moments that are too large, or that the real one lacks, and can choose the wrong order."], "structure": {"cell": {"a": 7.79, "c": 3.731}, "sites": [["Co", "2a", 0, 0, 0], ["Co", "8h", 0.3377, 0.3377, 0], ["Ir", "8i", 0.3245, 0, 0]], "relaxed_in": "r²SCAN", "starting_structure": "a calculated one from the Alexandria database"}, "values": {"plasma_frequency_eV": 5.59, "rms_fermi_velocity_1e5_m_per_s": 3.74, "resistivity_times_mean_free_path_1e-16_ohm_m2": 6.54, "lowest_plasma_frequency_eV": 5.46, "highest_plasma_frequency_eV": 5.85, "resistivity_times_mean_free_path_along_best_axis_1e-16_ohm_m2": 5.68, "resistivity_times_mean_free_path_along_worst_axis_1e-16_ohm_m2": 7.08, "spin_polarisation_of_current_percent": -3}, "ground_state": {"method": "r²SCAN", "program": "dft", "energy_above_hull_meV_per_atom": 71, "magnetic_order": "ferromagnetic"}, "notes_on_the_results": {"notes": ["The plasma frequency is 5.46 eV in the ab plane and 5.85 along c, with a root mean square of 5.59.", "The resistivity times λ is 7.08 × 10⁻¹⁶ Ω m² in the ab plane and 5.68 along c, with a harmonic mean of 6.54.", "The mean plasma frequency is 3.90 eV for the majority spin and 4.01 eV for the minority spin, which add in squares. In these sums the two spins have 0.45 and 0.63 states per eV and atom, with root-mean-square velocities of 4.05 and 3.51 × 10⁵ m/s. With one relaxation time, the current's spin polarisation is 3%, in favour of the minority spin."]}, "run_times": {"this_property": ["r²SCAN single point with band energies, 10 runs (9 atoms, 1,029 k-points, spin-polarised): from 18 s (bands at 78 k-points) to 33 s (bands at 320 k-points) on 16 vCPUs (AMD EPYC), summing to 4.3 min.", "BoltzTraP2, band interpolation and Boltzmann transport, 4 runs (9 atoms, 22 bands): from 13 s (78 irreducible k-points) to 26 s (1,170 irreducible k-points) on 4 vCPUs (AMD EPYC), summing to 74 s.", "Together these used 74 vCPU-minutes."]}}